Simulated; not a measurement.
{"formula": "Sr2AgGa4Ge3", "space_group": "P-4m2", "property": "optical response and colour of a metal", "method": {"name": "r²SCAN", "program": "dft", "known_error": "In our tests on 21 metals, its reflectance near 633 nm missed the measured one by 4 percentage points in the median, but by 19 to 28 in copper, TiN and AuAl₂, and in an earlier test by 38 in VN."}, "notes": ["The spectrum is that of independent particles, without local fields or spin–orbit coupling. The free electrons' damping isn't calculated, but taken as 0.1 eV. The transitions between bands are smeared by 0.1 eV, and their lifetimes, which would smooth peaks and dips, are left out.", "A reflectance is a flat surface's at normal incidence, and the colour is that of its mirror reflection in daylight. They and ε are means over polarisations. The film is free-standing and has that mean ε, and the sunlight is AM1.5G. The sphere is far smaller than the wavelength, and a value for a range is a mean over photon energy. The dip is the lowest clear local minimum from 390 to 750 nm, and its place is only rough.", "The lowest plasmon is taken as the first energy at which ε₁ rises through zero with an ε₂ under 2, or under 5 if that zero is sharp. The strongest peak of energy loss can lie far higher. Over 8 eV ε₁ often grazes zero, so the plasmon can be many eV wide, and another zero could have counted. Its energy hasn't been tested against measurement."], "structure": {"cell": {"a": 4.593, "c": 10.291}, "sites": [["Sr", "2g", 0, 0.5, 0.2482], ["Ag", "1a", 0, 0, 0], ["Ga", "1c", 0.5, 0.5, 0.5], ["Ga", "1d", 0, 0, 0.5], ["Ga", "2g", 0, 0.5, 0.8712], ["Ge", "1b", 0.5, 0.5, 0], ["Ge", "2g", 0, 0.5, 0.6239]], "relaxed_in": "r²SCAN", "starting_structure": "a calculated one from the Alexandria database"}, "values": {"unscreened_plasma_energy_of_free_electrons_eV": 4.22, "least_unscreened_plasma_energy_over_polarisations_eV": 1.4, "polarisation_of_plasmon_and_onset": "across c", "lowest_plasmon_eV": 13.11, "interband_onset_eV": null, "reflectance_percent": {"450 nm": 56, "550 nm": 59, "633 nm": 64, "650 nm": 64}, "permittivity_at_633_nm": {"ε1": -5.8, "ε2": 26}, "dip_in_reflectance": {"wavelength_nm": 400, "reflectance_percent": 55}, "interband_ε2": {"0.5 eV": 96, "0.75 eV": 32, "1 eV": 24, "1.25 eV": 26, "1.5 eV": 23, "2 eV": 24, "3 eV": 17, "5 eV": 6.0}, "plasmonic_quality_−ε1/ε2_at_633_nm": 0.22, "colour_CIELAB": {"L*": 81, "a*": 3, "b*": 3, "C*": 4}, "sunlight_absorbed_by_an_opaque_piece_percent": 38, "daylight_through_a_10_nm_film_percent": 21, "width_of_hyperbolic_range_eV": 0.05, "absorption_of_a_small_sphere_in_water_um2_per_um3": {"400 to 700 nm": 13, "700 to 1350 nm": 4.3}, "mean_interband_ε2_from_800_to_2500_nm": 33}, "ground_state": {"method": "r²SCAN", "program": "dft", "energy_above_hull_meV_per_atom": 71, "magnetic_order": "none"}, "notes_on_the_results": {"notes": ["The free electrons' plasma energy is 4.22 eV (5.1 across c and 1.4 along c). The plasmon is given for light polarised across c, where the crystal conducts best. With the transitions between bands, the lowest plasmon lies at 13.11 eV, where that polarisation's ε₁ rises through zero and ε₂, with the free electrons' part, is 0.30.", "Up to 8 eV, the mean ε₂ of the transitions between bands has a local peak of 32 at 1.8 eV. For light polarised across c, the ε₂ of the transitions between bands is already over 1 at 0.3 eV, the lowest energy that is looked at, so no onset is given. A clear window, in which it stays under 1 just above the plasmon, is looked for only where the plasmon lies under 5 eV.", "At 633 nm, by axis, ε is −11 + 23i across c and 5.2 + 32i along c. Depending on the polarisation, it reflects 67% across c and 59% along c, a contrast of 8 points.", "The absorption of a small sphere of it in water has no strong, clear peak between 0.5 and 5 eV, but rises to 80 μm² per μm³ by 5 eV. The sphere's plasmon needs ε₁ near −3.5 and a small ε₂.", "From 0.90 eV to 0.95 eV the crystal is hyperbolic: ε₁ is negative for one polarisation and positive for another, and in both larger in size than ε₂. The loss matters least at 0.93 eV, where ε is −32 + 30i across c and 22 + 20i along c. Its lower end is set by the positive ε₁, and just beyond it ε is 21 + 21i along c. Its upper end is set by the negative ε₁, and just beyond it ε is −29 + 29i across c."]}, "run_times": {"this_property": ["r²SCAN single point with independent-particle optics (10 atoms, 294 k-points, 147-point k-mesh for the optics, 140 bands, k·p interpolation between the k-points): 2.1 min on 4 vCPUs (Intel Xeon)."]}}